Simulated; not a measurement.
{"formula": "K2RuO3", "space_group": "P6_3/m", "property": "Bader charges", "method": {"name": "r²SCAN, with Bader's analysis of the density", "program": "our DFT code", "known_error": "In our tests on over 100 crystals, our DFT code's and VASP's mean charges of an element differed by 0.01 e in the median, and by about 0.3 e at most, in perchlorates, where our DFT code's match a calculation with all the electrons."}, "notes": ["A Bader charge is not an oxidation state: in a salt it's usually smaller, and in an alloy it also counts how the atoms share the space.", "Our own script averages the atoms' charges, and gives any maximum of the density on a bond between two like atoms of a non-metal or metalloid to those atoms.", "The remaining notes are on the crystal's structure and ground state.", "r²SCAN can choose the wrong magnetic order, or give one to a crystal that really has none."], "caution": "The crystal's structure or ground state is in some doubt; see the notes after the results.", "structure": {"cell": {"a": 6.381, "c": 7.197}, "sites": [["K", "2b", 0, 0, 0], ["K", "2c", "1/3", "2/3", 0.25], ["Ru", "2d", "2/3", "1/3", 0.25], ["O", "6h", 0.3595, 0.1016, 0.25]], "relaxed_in": "r²SCAN", "starting_structure": "a calculated one from the Open Quantum Materials Database"}, "values": {"mean_charges_e": {"K": 0.86, "Ru": 1.35, "O": -1.03}, "mean_basin_volumes_Å3": {"K": 21.3, "Ru": 23.9, "O": 20.1}}, "ground_state": {"method": "r²SCAN", "program": "our DFT code", "energy_above_hull_meV_per_atom": 21, "magnetic_order": "antiferromagnetic"}, "notes_on_the_results": {"notes": ["The remaining notes are on the crystal's structure and ground state.", "The crystal's relaxation began in space group P-3 with 12 atoms in the primitive cell, and ended within 0.03 Å of the higher symmetry of space group P6_3/m.", "Without a U, the gap in r²SCAN of a compound with moments on an open d shell can be several times too narrow.", "The ground state leaves out spin–orbit coupling, which is strong on Ru, and can change or remove the moments, and with them the order and any gap."]}, "run_times": {"this_property": ["Our DFT code, r²SCAN single point with Bader charges (12 atoms, 144 k-points, spin-polarised): 22 s on 16 vCPUs (Intel Xeon)."]}}